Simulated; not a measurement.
{"subject": "A step of wet etching: the Si–O bond of Si(OH)₃–OSi(CH₃)₃, attacked in water by H₃PO₄, with 3 further water molecules", "context": "The cluster is a free molecule that stands for one site of a silylated oxide or low-k film, with no lattice to hold it. The etchant is met in hot phosphoric acid. Clusters and etchants are crossed systematically, so this needn't be a workable etch, and one step's rate isn't a film's etch rate.", "cluster_smiles": "C[Si](C)(C)[O:2][Si:1](O)(O)O", "etchant_smiles": "[OH:3]P(O)(O)=O", "numbered_atoms": "1 is the centre, 2 leaves it, and 3 or an atom like it attacks. Protons on N, O, S and halogens are free to move, so the names are of the starting forms.", "total_charge": 0, "method": {"search": "A learned potential (OrbMol-v2), with a correction for the solvent that we fitted to DFT, searched at random for the complexes, intermediates and saddles, with protons passing directly or by way of the other molecules. It kept only paths on which the named etchant breaks the named bond, though a water may bind the centre too, and which leave the cluster's other bonds whole. So an attack by another of the molecules, on another bond or on a capping group may be faster. Most of that search ran on a quicker network that we taught to copy the potential, which then refined the lowest. All structures are closed shells, so no path by way of radicals, or of the solid's own electrons and holes, was searched.", "structures_and_vibrations": "B3LYP-D4 in PySCF, in a C-PCM continuum of water with SMD's radii (but at least 2 Å for metals), then converged the lowest candidates, followed each saddle downhill to both its ends by relaxations in short steps, and gave the vibrations, by differences of its forces. Its basis is def2-SVP on H to F, and def2-TZVP on heavier atoms without the main groups' f functions, with diffuse functions on N, chalcogens and halogens. Every structure, vibration and energy here is from DFT or beyond. ", "energies": "Final energies are single points by PySCF, in the def2-TZVPD basis with density fitting, in SMD's continuum of water at 25 °C, with SMD18's radii for Br and I and at least 2 Å for each metal. Elements past Kr have def2's scalar-relativistic core potentials, and there is no other relativity, no spin–orbit coupling and no counterpoise correction. The second continuum is C-PCM, with 1.2 times the van der Waals radii (1.32 Å for H, and at least 2.4 Å for metals) and no surface tensions. The values in a vacuum are on the same structures. There most ions with two or more negative charges don't bind their last electrons, which only the basis holds in. CCSD(T) is a composite estimate of its basis limit in a vacuum, with ωB97M-V's solvation energy added: Hartree–Fock in quadruple zeta, MP2's correlation extrapolated from triple and quadruple zeta (both by PySCF), and Psi4's DLPNO-CCSD(T) less its local MP2 in triple zeta, with its normal cut-offs, but for a tight one on pairs and looser ones on triples. The bases are jun-cc-pV(n+d)Z for H, B to F and Al to Cl, cc-pwCVnZ for the d block, and aug-cc-pwCVnZ less its highest diffuse shell for the heavier p block, with core potentials from Cu on. The d block's outer cores and the heavier p block's d shells are correlated, and other cores are frozen. On 14 small reactions of ours, the local approximation was 0.014 eV (0.6% of their mean size) from canonical CCSD(T) on average, and at most 0.04 eV (3%), and bound every complex a little too weakly.", "charges_and_bond_orders": "Charges, Wiberg's bond orders (both in intrinsic atomic orbitals) and frontier levels are ωB97M-V's in SMD. Atoms are numbered by their lines in that point's own structure, and angles are in degrees.", "free_energies": "A free energy adds to each method's energy the zero-point and thermal terms of a rigid rotor and harmonic oscillator, with Grimme's free-rotor entropy for soft modes, at 1 mol/L. Each state is the lowest arrangement that was found for it, with no symmetry number or entropy of conformers, so values are for one bond. Changes of conformer and of hydrogen bonds, the moves of protons away from an intermediate's centre or within the reactants' and products' complexes, and a metal's uptake of water are all taken to be fast.", "barriers_and_rates": "The barrier is the largest rise in free energy along the path, from the separate reactants, their complex, or any intermediate that is reached before that rise's top. B3LYP-D4, with estimated thermal terms, judges which minima off the path are so reached. But where such a minimum seemed deep enough to raise the barrier, and its way in lay within about 30 kJ/mol of that top, ωB97M-V at 25 °C settles it for all methods. Every method's barrier is along the path that is lowest by ωB97M-V, which needn't be its own lowest. Rates are Eyring's, with no tunnelling or recrossing. The continuum is that of pure water at 25 °C at every temperature, which is a rough stand-in for a hot or concentrated bath, and its own entropy is counted in the energy. Bringing molecules together costs a gas's entropy here, so a barrier from the separate reactants probably grows too fast with temperature, by roughly 15 kJ/mol in 100 K, and these rates give no reliable activation energy."}, "known_errors": "These calculations missed their check against measurements, in every method. On 31 measured rates of molecules in water, ωB97M-V's barriers are 13 kJ/mol (17%) off on average, which is over a hundredfold in rate. It orders 49 of 53 clearly different pairs of molecules' rates rightly, but its differences are about as far off as the measured ones are large. Against 19 etch rates of Si, Ge and their compounds, each taken as one site's barrier, it's 27 kJ/mol (30%) off, and orders only 16 of 21 clear pairs rightly, so it doesn't predict selectivities. Its 22 activation energies are 30 kJ/mol (51%) too low on average. No molecule tested an oxidation, fluoride's attack on Si, or any bond of Si or Ge but Si–O, and nothing tested HfO₂, ZrO₂, a low-k film or any III–V compound but AlN. For Si–O bonds, ωB97M-V's barriers are 13 kJ/mol (19%) too high on average for four methylsiloxanes with H₃O⁺ and OH⁻, but 30 (30%) too low against six etch rates of silica. In our own tests, three new searches in place of the one, with an earlier and less thorough way of following them up, moved 102 barriers by 4 kJ/mol (6%) on average, 13 of them by over 10, and by at most 26. Converging and vibrating the structures again in a triple-zeta basis on every atom moved 21 smaller cases' barriers by 1.2 kJ/mol (1.4%) on average, and by at most 4. The forces leave out the grid's response. Adding it, on a finer grid, moved 34 structures' free energies by 0.3 kJ/mol on average (0.4% of a typical barrier), and by at most 3.", "separate_reactants": {"about": "The zero of every level is the cluster alone at 1 mol/L, and the etchant together with its waters at 1 mol/L, each in the continuum.", "cluster": {"centre": "Si6", "centre's_charge": 1.96, "centre's_neighbours": [{"atoms": "Si6–O5", "group": "O(Si), which leaves", "length_ang": 1.61, "bond_order": 0.76, "charge": -1.01, "hydrogen_bonds_accepted": 0}, {"atoms": "Si6–O7", "group": "OH", "length_ang": 1.638, "bond_order": 0.74, "charge": -0.92, "hydrogen_bonds_accepted": 0, "angle_from_the_leaving_atom": 113}, {"atoms": "Si6–O8", "group": "OH", "length_ang": 1.643, "bond_order": 0.73, "charge": -0.92, "hydrogen_bonds_accepted": 0, "angle_from_the_leaving_atom": 106}, {"atoms": "Si6–O9", "group": "OH", "length_ang": 1.637, "bond_order": 0.75, "charge": -0.92, "hydrogen_bonds_accepted": 0, "angle_from_the_leaving_atom": 112}], "highest_filled_eV": -10.325, "lowest_empty_eV": 0.655, "imaginary_modes_counted_as_real_per_cm": ["32i"]}, "etchant_with_its_waters": {"molecules": "H₃PO₄ + 3 H₂O", "highest_filled_eV": -11.023, "imaginary_modes_counted_as_real_per_cm": ["14i"]}}, "mechanism": "associative: the centre takes a new group, and the bond breaks afterwards", "lowest_path_found": [{"point": "the reactants' complex", "molecules": "Si₂C₃H₁₂O₄ + H₃PO₄ + 3 H₂O", "free_energy_at_25_C_kJ_per_mol": {"ωB97M-V": 17.4, "PBE0-D3(BJ)": 9.4, "r²SCAN-D4": 6.9, "LC-ωPBE-D3(BJ)": 17.1, "ωB97M-V in C-PCM": 15.7}, "energy_without_thermal_terms_by_ωB97M-V_kJ_per_mol": -58.4, "centre": "Si6", "centre's_charge": 1.93, "centre's_neighbours": [{"atoms": "Si6–O5", "group": "O(Si), which leaves", "length_ang": 1.631, "bond_order": 0.72, "charge": -1.0, "hydrogen_bonds_accepted": 1}, {"atoms": "Si6–O7", "group": "OH", "length_ang": 1.647, "bond_order": 0.71, "charge": -0.89, "hydrogen_bonds_accepted": 1, "angle_from_the_leaving_atom": 105}, {"atoms": "Si6–O8", "group": "OH", "length_ang": 1.636, "bond_order": 0.76, "charge": -0.91, "hydrogen_bonds_accepted": 0, "angle_from_the_leaving_atom": 112}, {"atoms": "Si6–O9", "group": "OH", "length_ang": 1.62, "bond_order": 0.8, "charge": -0.93, "hydrogen_bonds_accepted": 0, "angle_from_the_leaving_atom": 112}]}, {"point": "saddle 1", "what": "Between the two ends of its descents, Si6–O14 forms.", "unstable_mode_per_cm": "122i", "that_mode_mostly_changes": ["Si6–O14"], "free_energy_at_25_C_kJ_per_mol": {"ωB97M-V": 61.5, "PBE0-D3(BJ)": 64.8, "r²SCAN-D4": 59.1, "LC-ωPBE-D3(BJ)": 64.8, "ωB97M-V in C-PCM": 58.4}, "energy_without_thermal_terms_by_ωB97M-V_kJ_per_mol": -16.8, "note": "By ωB97M-V, with the thermal terms, it lies under a neighbouring minimum, and so is no barrier from that side.", "centre": "Si6", "centre's_charge": 1.89, "centre's_neighbours": [{"atoms": "Si6–O5", "group": "O(Si), which leaves", "length_ang": 1.621, "bond_order": 0.73, "charge": -1.0, "hydrogen_bonds_accepted": 0}, {"atoms": "Si6–O7", "group": "OH", "length_ang": 1.67, "bond_order": 0.69, "charge": -0.88, "hydrogen_bonds_accepted": 1, "angle_from_the_leaving_atom": 112}, {"atoms": "Si6–O8", "group": "OH", "length_ang": 1.693, "bond_order": 0.67, "charge": -0.94, "hydrogen_bonds_accepted": 0, "angle_from_the_leaving_atom": 104}, {"atoms": "Si6–O9", "group": "OH", "length_ang": 1.668, "bond_order": 0.69, "charge": -0.87, "hydrogen_bonds_accepted": 1, "angle_from_the_leaving_atom": 119}, {"atoms": "Si6–O14", "group": "O(P)", "length_ang": 2.21, "bond_order": 0.24, "charge": -1.0, "hydrogen_bonds_accepted": 0, "angle_from_the_leaving_atom": 85}]}, {"point": "intermediate 1", "what": "an adduct", "molecules": "Si₂C₃H₁₅PO₈ + 3 H₂O", "free_energy_at_25_C_kJ_per_mol": {"ωB97M-V": 62.3, "PBE0-D3(BJ)": 59.9, "r²SCAN-D4": 55.5, "LC-ωPBE-D3(BJ)": 62.3, "ωB97M-V in C-PCM": 57.2}, "energy_without_thermal_terms_by_ωB97M-V_kJ_per_mol": -15.8, "centre": "Si6", "centre's_charge": 1.88, "centre's_neighbours": [{"atoms": "Si6–O5", "group": "O(Si), which leaves", "length_ang": 1.642, "bond_order": 0.71, "charge": -1.01, "hydrogen_bonds_accepted": 0}, {"atoms": "Si6–O7", "group": "OH", "length_ang": 1.691, "bond_order": 0.66, "charge": -0.88, "hydrogen_bonds_accepted": 1, "angle_from_the_leaving_atom": 118}, {"atoms": "Si6–O8", "group": "OH", "length_ang": 1.736, "bond_order": 0.61, "charge": -0.96, "hydrogen_bonds_accepted": 0, "angle_from_the_leaving_atom": 96}, {"atoms": "Si6–O9", "group": "OH", "length_ang": 1.687, "bond_order": 0.67, "charge": -0.87, "hydrogen_bonds_accepted": 1, "angle_from_the_leaving_atom": 121}, {"atoms": "Si6–O14", "group": "O(P)", "length_ang": 1.901, "bond_order": 0.39, "charge": -0.96, "hydrogen_bonds_accepted": 0, "angle_from_the_leaving_atom": 88}]}, {"point": "saddle 2", "what": "Between the two ends of its descents, H36 moves from O16 to O7.", "unstable_mode_per_cm": "479i", "that_mode_mostly_changes": ["O16–H36", "O7–H36"], "free_energy_at_25_C_kJ_per_mol": {"ωB97M-V": 70.5, "PBE0-D3(BJ)": 66.7, "r²SCAN-D4": 60.2, "LC-ωPBE-D3(BJ)": 67.3, "ωB97M-V in C-PCM": 72.2}, "energy_without_thermal_terms_by_ωB97M-V_kJ_per_mol": -4.6, "centre": "Si6", "centre's_charge": 1.88, "centre's_neighbours": [{"atoms": "Si6–O5", "group": "O(Si), which leaves", "length_ang": 1.636, "bond_order": 0.71, "charge": -1.01, "hydrogen_bonds_accepted": 0}, {"atoms": "Si6–O7", "group": "OH₂", "length_ang": 1.761, "bond_order": 0.54, "charge": -0.75, "hydrogen_bonds_accepted": 0, "angle_from_the_leaving_atom": 111}, {"atoms": "Si6–O8", "group": "OH", "length_ang": 1.727, "bond_order": 0.62, "charge": -0.94, "hydrogen_bonds_accepted": 0, "angle_from_the_leaving_atom": 99}, {"atoms": "Si6–O9", "group": "OH", "length_ang": 1.686, "bond_order": 0.68, "charge": -0.87, "hydrogen_bonds_accepted": 1, "angle_from_the_leaving_atom": 122}, {"atoms": "Si6–O14", "group": "O(P)", "length_ang": 1.816, "bond_order": 0.47, "charge": -0.99, "hydrogen_bonds_accepted": 0, "angle_from_the_leaving_atom": 93}], "other_changing_bonds": [{"atoms": "O7–H36", "length_ang": 1.183, "bond_order": 0.44}, {"atoms": "O16–H36", "length_ang": 1.239, "bond_order": 0.39}]}, {"point": "intermediate 2", "what": "an adduct", "molecules": "Si₂C₃H₁₅PO₈ + 3 H₂O", "free_energy_at_25_C_kJ_per_mol": {"ωB97M-V": 53.3, "PBE0-D3(BJ)": 52.3, "r²SCAN-D4": 50.0, "LC-ωPBE-D3(BJ)": 52.8, "ωB97M-V in C-PCM": 55.6}, "energy_without_thermal_terms_by_ωB97M-V_kJ_per_mol": -31.9, "centre": "Si6", "centre's_charge": 1.88, "centre's_neighbours": [{"atoms": "Si6–O5", "group": "O(Si), which leaves", "length_ang": 1.624, "bond_order": 0.72, "charge": -1.01, "hydrogen_bonds_accepted": 0}, {"atoms": "Si6–O7", "group": "OH", "length_ang": 1.667, "bond_order": 0.71, "charge": -0.89, "hydrogen_bonds_accepted": 1, "angle_from_the_leaving_atom": 115}, {"atoms": "Si6–O8", "group": "OH₂", "length_ang": 1.947, "bond_order": 0.36, "charge": -0.7, "hydrogen_bonds_accepted": 0, "angle_from_the_leaving_atom": 87}, {"atoms": "Si6–O9", "group": "OH", "length_ang": 1.655, "bond_order": 0.73, "charge": -0.91, "hydrogen_bonds_accepted": 0, "angle_from_the_leaving_atom": 123}, {"atoms": "Si6–O14", "group": "O(P)", "length_ang": 1.792, "bond_order": 0.51, "charge": -0.98, "hydrogen_bonds_accepted": 0, "angle_from_the_leaving_atom": 95}]}, {"point": "saddle 3", "what": "Between the two ends of its descents, H31 moves from O10 to O5.", "unstable_mode_per_cm": "223i", "that_mode_mostly_changes": ["O10–H31", "O5–H31"], "free_energy_at_25_C_kJ_per_mol": {"ωB97M-V": 77.6, "PBE0-D3(BJ)": 70.8, "r²SCAN-D4": 67.3, "LC-ωPBE-D3(BJ)": 72.5, "ωB97M-V in C-PCM": 77.5}, "energy_without_thermal_terms_by_ωB97M-V_kJ_per_mol": 5.0, "centre": "Si6", "centre's_charge": 1.89, "centre's_neighbours": [{"atoms": "Si6–O5", "group": "OH(Si), which leaves", "length_ang": 1.812, "bond_order": 0.48, "charge": -0.86, "hydrogen_bonds_accepted": 0}, {"atoms": "Si6–O7", "group": "OH₂", "length_ang": 1.897, "bond_order": 0.4, "charge": -0.7, "hydrogen_bonds_accepted": 0, "angle_from_the_leaving_atom": 176}, {"atoms": "Si6–O8", "group": "OH", "length_ang": 1.647, "bond_order": 0.74, "charge": -0.9, "hydrogen_bonds_accepted": 0, "angle_from_the_leaving_atom": 91}, {"atoms": "Si6–O9", "group": "OH", "length_ang": 1.649, "bond_order": 0.75, "charge": -0.9, "hydrogen_bonds_accepted": 0, "angle_from_the_leaving_atom": 94}, {"atoms": "Si6–O14", "group": "O(P)", "length_ang": 1.664, "bond_order": 0.65, "charge": -0.99, "hydrogen_bonds_accepted": 0, "angle_from_the_leaving_atom": 92}], "other_changing_bonds": [{"atoms": "O5–H31", "length_ang": 1.11, "bond_order": 0.52}, {"atoms": "O10–H31", "length_ang": 1.342, "bond_order": 0.3}]}, {"point": "intermediate 3", "what": "an adduct", "molecules": "Si₂C₃H₁₅PO₈ + 3 H₂O", "free_energy_at_25_C_kJ_per_mol": {"ωB97M-V": 77.4, "PBE0-D3(BJ)": 71.6, "r²SCAN-D4": 68.4, "LC-ωPBE-D3(BJ)": 73.0, "ωB97M-V in C-PCM": 78.9}, "energy_without_thermal_terms_by_ωB97M-V_kJ_per_mol": 4.3, "centre": "Si6", "centre's_charge": 1.89, "centre's_neighbours": [{"atoms": "Si6–O5", "group": "OH(Si), which leaves", "length_ang": 1.847, "bond_order": 0.45, "charge": -0.84, "hydrogen_bonds_accepted": 0}, {"atoms": "Si6–O7", "group": "OH₂", "length_ang": 1.859, "bond_order": 0.44, "charge": -0.72, "hydrogen_bonds_accepted": 0, "angle_from_the_leaving_atom": 177}, {"atoms": "Si6–O8", "group": "OH", "length_ang": 1.651, "bond_order": 0.74, "charge": -0.9, "hydrogen_bonds_accepted": 0, "angle_from_the_leaving_atom": 93}, {"atoms": "Si6–O9", "group": "OH", "length_ang": 1.647, "bond_order": 0.74, "charge": -0.9, "hydrogen_bonds_accepted": 0, "angle_from_the_leaving_atom": 89}, {"atoms": "Si6–O14", "group": "O(P)", "length_ang": 1.661, "bond_order": 0.65, "charge": -0.99, "hydrogen_bonds_accepted": 0, "angle_from_the_leaving_atom": 91}]}, {"point": "saddle 4", "what": "Between the two ends of its descents, H35 moves from O7 to O15.", "unstable_mode_per_cm": "358i", "that_mode_mostly_changes": ["O15–H35", "O7–H35"], "free_energy_at_25_C_kJ_per_mol": {"ωB97M-V": 78.4, "PBE0-D3(BJ)": 71.0, "r²SCAN-D4": 66.8, "LC-ωPBE-D3(BJ)": 72.9, "ωB97M-V in C-PCM": 80.9}, "energy_without_thermal_terms_by_ωB97M-V_kJ_per_mol": 6.7, "centre": "Si6", "centre's_charge": 1.89, "centre's_neighbours": [{"atoms": "Si6–O5", "group": "OH(Si), which leaves", "length_ang": 1.883, "bond_order": 0.42, "charge": -0.83, "hydrogen_bonds_accepted": 0}, {"atoms": "Si6–O7", "group": "OH₂", "length_ang": 1.811, "bond_order": 0.48, "charge": -0.76, "hydrogen_bonds_accepted": 0, "angle_from_the_leaving_atom": 177}, {"atoms": "Si6–O8", "group": "OH", "length_ang": 1.654, "bond_order": 0.74, "charge": -0.91, "hydrogen_bonds_accepted": 0, "angle_from_the_leaving_atom": 92}, {"atoms": "Si6–O9", "group": "OH", "length_ang": 1.651, "bond_order": 0.74, "charge": -0.9, "hydrogen_bonds_accepted": 0, "angle_from_the_leaving_atom": 88}, {"atoms": "Si6–O14", "group": "O(P)", "length_ang": 1.663, "bond_order": 0.65, "charge": -0.99, "hydrogen_bonds_accepted": 0, "angle_from_the_leaving_atom": 90}], "other_changing_bonds": [{"atoms": "O7–H35", "length_ang": 1.157, "bond_order": 0.47}, {"atoms": "O15–H35", "length_ang": 1.264, "bond_order": 0.37}]}, {"point": "intermediate 4", "what": "an adduct", "molecules": "Si₂C₃H₁₅PO₈ + 3 H₂O", "free_energy_at_25_C_kJ_per_mol": {"ωB97M-V": 73.8, "PBE0-D3(BJ)": 73.3, "r²SCAN-D4": 69.4, "LC-ωPBE-D3(BJ)": 73.5, "ωB97M-V in C-PCM": 71.5}, "energy_without_thermal_terms_by_ωB97M-V_kJ_per_mol": -8.8, "centre": "Si6", "centre's_charge": 1.89, "centre's_neighbours": [{"atoms": "Si6–O5", "group": "OH(Si), which leaves", "length_ang": 1.975, "bond_order": 0.36, "charge": -0.82, "hydrogen_bonds_accepted": 0}, {"atoms": "Si6–O7", "group": "OH", "length_ang": 1.724, "bond_order": 0.61, "charge": -0.89, "hydrogen_bonds_accepted": 1, "angle_from_the_leaving_atom": 178}, {"atoms": "Si6–O8", "group": "OH", "length_ang": 1.655, "bond_order": 0.72, "charge": -0.9, "hydrogen_bonds_accepted": 0, "angle_from_the_leaving_atom": 83}, {"atoms": "Si6–O9", "group": "OH", "length_ang": 1.656, "bond_order": 0.74, "charge": -0.91, "hydrogen_bonds_accepted": 0, "angle_from_the_leaving_atom": 87}, {"atoms": "Si6–O13", "group": "O(P)", "length_ang": 1.682, "bond_order": 0.6, "charge": -0.97, "hydrogen_bonds_accepted": 0, "angle_from_the_leaving_atom": 86}]}, {"point": "saddle 5", "what": "Between the two ends of its descents, Si6–O5 breaks.", "unstable_mode_per_cm": "118i", "that_mode_mostly_changes": ["O5–Si6"], "free_energy_at_25_C_kJ_per_mol": {"ωB97M-V": 69.9, "PBE0-D3(BJ)": 70.8, "r²SCAN-D4": 67.0, "LC-ωPBE-D3(BJ)": 72.2, "ωB97M-V in C-PCM": 67.6}, "energy_without_thermal_terms_by_ωB97M-V_kJ_per_mol": -6.9, "note": "By ωB97M-V, with the thermal terms, it lies under a neighbouring minimum, and so is no barrier from that side.", "centre": "Si6", "centre's_charge": 1.91, "centre's_neighbours": [{"atoms": "Si6–O5", "group": "OH(Si), which leaves", "length_ang": 2.246, "bond_order": 0.23, "charge": -0.85, "hydrogen_bonds_accepted": 0}, {"atoms": "Si6–O7", "group": "OH", "length_ang": 1.691, "bond_order": 0.65, "charge": -0.89, "hydrogen_bonds_accepted": 1, "angle_from_the_leaving_atom": 178}, {"atoms": "Si6–O8", "group": "OH", "length_ang": 1.643, "bond_order": 0.74, "charge": -0.9, "hydrogen_bonds_accepted": 0, "angle_from_the_leaving_atom": 79}, {"atoms": "Si6–O9", "group": "OH", "length_ang": 1.641, "bond_order": 0.76, "charge": -0.9, "hydrogen_bonds_accepted": 0, "angle_from_the_leaving_atom": 82}, {"atoms": "Si6–O13", "group": "O(P)", "length_ang": 1.659, "bond_order": 0.63, "charge": -0.97, "hydrogen_bonds_accepted": 0, "angle_from_the_leaving_atom": 83}]}, {"point": "the products' complex", "molecules": "SiH₅PO₇ + SiC₃H₁₀O + 3 H₂O", "free_energy_at_25_C_kJ_per_mol": {"ωB97M-V": 27.3, "PBE0-D3(BJ)": 19.2, "r²SCAN-D4": 19.8, "LC-ωPBE-D3(BJ)": 27.3, "ωB97M-V in C-PCM": 28.5}, "energy_without_thermal_terms_by_ωB97M-V_kJ_per_mol": -43.5, "centre": "Si6", "centre's_charge": 1.96, "centre's_neighbours": [{"atoms": "Si6–O5", "group": "OH(Si), which leaves", "length_ang": 4.394, "bond_order": 0, "charge": -0.86, "hydrogen_bonds_accepted": 1}, {"atoms": "Si6–O7", "group": "OH", "length_ang": 1.618, "bond_order": 0.78, "charge": -0.94, "hydrogen_bonds_accepted": 0}, {"atoms": "Si6–O8", "group": "OH", "length_ang": 1.617, "bond_order": 0.8, "charge": -0.94, "hydrogen_bonds_accepted": 0}, {"atoms": "Si6–O9", "group": "OH", "length_ang": 1.633, "bond_order": 0.75, "charge": -0.91, "hydrogen_bonds_accepted": 0}, {"atoms": "Si6–O13", "group": "O(P)", "length_ang": 1.66, "bond_order": 0.64, "charge": -0.98, "hydrogen_bonds_accepted": 0}]}], "barrier": {"at_25_C_kJ_per_mol": {"ωB97M-V": 78.4, "PBE0-D3(BJ)": 73.3, "r²SCAN-D4": 69.4, "LC-ωPBE-D3(BJ)": 73.5, "ωB97M-V in C-PCM": 80.9}, "range_over_the_methods_kJ_per_mol": 11.5, "that_range_as_percent_of_ωB97M-V's_barrier": 15, "by_ωB97M-V_it_runs": "from the separate reactants to saddle 4", "its_parts_by_ωB97M-V_kJ_per_mol": {"energy_in_a_vacuum": -40.6, "the_continuum": 47.3, "zero_point_energy": 7.2, "thermal_enthalpy": -6.2, "minus_T_times_entropy": 70.8}, "the_same_rise_by_the_structures'_B3LYP-D4_kJ_per_mol": 72.6}, "rates": [{"celsius": 25, "barrier_by_ωB97M-V_kJ_per_mol": 78.4, "log10_of_the_rate_per_second_with_1_mol_per_L_of_etchant": {"ωB97M-V": -0.9, "PBE0-D3(BJ)": -0.1, "r²SCAN-D4": 0.6, "LC-ωPBE-D3(BJ)": -0.1, "ωB97M-V in C-PCM": -1.4}, "log10_of_the_dilute_rate_constant_from_the_separate_reactants_by_ωB97M-V_L_per_mol_s": -0.9}, {"celsius": 80, "barrier_by_ωB97M-V_kJ_per_mol": 91.3, "log10_of_the_rate_per_second_with_1_mol_per_L_of_etchant": {"ωB97M-V": -0.6, "PBE0-D3(BJ)": 0.2, "r²SCAN-D4": 0.7, "LC-ωPBE-D3(BJ)": 0.1, "ωB97M-V in C-PCM": -1.0}}, {"celsius": 160, "barrier_by_ωB97M-V_kJ_per_mol": 110.2, "log10_of_the_rate_per_second_with_1_mol_per_L_of_etchant": {"ωB97M-V": -0.3, "PBE0-D3(BJ)": 0.4, "r²SCAN-D4": 0.9, "LC-ωPBE-D3(BJ)": 0.3, "ωB97M-V in C-PCM": -0.6}}], "another_path": {"mechanism": "associative: the centre takes a new group, and the bond breaks afterwards", "points": ["the reactants' complex", "saddle 1", "intermediate 1", "saddle 2", "intermediate 2", {"point": "saddle 6", "what": "Between the two ends of its descents, H31 moves from O10 to O5 and H35 moves from O7 to O15.", "unstable_mode_per_cm": "792i", "that_mode_mostly_changes": ["O5–H31", "O10–H31"], "free_energy_at_25_C_kJ_per_mol": {"ωB97M-V": 80.9, "PBE0-D3(BJ)": 71.7, "r²SCAN-D4": 65.8, "LC-ωPBE-D3(BJ)": 74.7, "ωB97M-V in C-PCM": 82.8}, "energy_without_thermal_terms_by_ωB97M-V_kJ_per_mol": 10.7, "centre": "Si6", "centre's_charge": 1.87, "centre's_neighbours": [{"atoms": "Si6–O5", "group": "O(Si), which leaves", "length_ang": 1.842, "bond_order": 0.47, "charge": -0.9, "hydrogen_bonds_accepted": 1}, {"atoms": "Si6–O7", "group": "OH", "length_ang": 1.773, "bond_order": 0.54, "charge": -0.85, "hydrogen_bonds_accepted": 1, "angle_from_the_leaving_atom": 175}, {"atoms": "Si6–O8", "group": "OH", "length_ang": 1.668, "bond_order": 0.71, "charge": -0.91, "hydrogen_bonds_accepted": 0, "angle_from_the_leaving_atom": 89}, {"atoms": "Si6–O9", "group": "OH", "length_ang": 1.667, "bond_order": 0.72, "charge": -0.91, "hydrogen_bonds_accepted": 0, "angle_from_the_leaving_atom": 91}, {"atoms": "Si6–O14", "group": "O(P)", "length_ang": 1.692, "bond_order": 0.6, "charge": -0.99, "hydrogen_bonds_accepted": 0, "angle_from_the_leaving_atom": 89}], "other_changing_bonds": [{"atoms": "O5–H31", "length_ang": 1.218, "bond_order": 0.4}, {"atoms": "O7–H35", "length_ang": 1.411, "bond_order": 0.25}, {"atoms": "O10–H31", "length_ang": 1.203, "bond_order": 0.43}, {"atoms": "O15–H35", "length_ang": 1.068, "bond_order": 0.58}]}, "intermediate 4", "saddle 5", "the products' complex"], "barrier_at_25_C_kJ_per_mol": {"ωB97M-V": 80.9, "PBE0-D3(BJ)": 73.3, "r²SCAN-D4": 69.4, "LC-ωPBE-D3(BJ)": 74.7, "ωB97M-V in C-PCM": 82.8}}, "net_reaction": {"about": "That bond's reaction with the neutral reagent, between separate molecules in the continuum with no explicit water, each at 1 mol/L but for water, which is pure. Against eight measured equilibria, ωB97M-V's net reactions are 28 kJ/mol (109%) too favourable for the four in which HF replaces a borate's OH, and 6 (47%) off on average for the rest.", "smiles": "C[Si](C)(C)O[Si](O)(O)O + O=P(O)(O)O >> C[Si](C)(C)O + O=P(O)(O)O[Si](O)(O)O", "free_energy_at_25_C_kJ_per_mol": {"ωB97M-V": 13.1, "PBE0-D3(BJ)": 13.3, "r²SCAN-D4": 12.9, "LC-ωPBE-D3(BJ)": 14.1, "CCSD(T)": 12.6, "ωB97M-V in C-PCM": 11.4}, "energy_without_thermal_terms_by_ωB97M-V_kJ_per_mol": 12.7}, "other_saddles_or_held_points": {"about": "These are the structures' own B3LYP-D4 energies, with no thermal terms, above the reactants' complex. None is on the paths above.", "list": [{"between": ["intermediate 4", "intermediate 1"], "is_a_saddle": true, "energy_kJ_per_mol": 70.5, "changing_bonds_ang": ["O–H 1.23", "O–H 1.18"]}, {"between": ["the reactants' complex", "intermediate 4"], "is_a_saddle": true, "energy_kJ_per_mol": 100.8, "changing_bonds_ang": ["O–H 2.29"]}]}, "starts_in_the_search": 9943, "series": ["Si(OH)₃ bound to another Si through O, in which what changes is the group that leaves", "Si(OH)₃–OSi(CH₃)₃ with each etchant"], "structures_ang": {"the separate cluster": ["C 0.528 1.488 2.069", "Si 0.647 0.422 0.548", "C 1.447 1.340 -0.864", "C 1.530 -1.180 0.903", "O -0.928 0.057 0.106", "Si -1.859 -0.747 -0.932", "O -2.754 -1.910 -0.203", "O -0.844 -1.360 -2.069", "O -3.027 0.198 -1.583", "H 0.018 0.955 2.888", "H -0.031 2.415 1.860", "H 1.535 1.771 2.421", "H 0.890 2.262 -1.099", "H 1.481 0.718 -1.773", "H 2.481 1.623 -0.605", "H 1.024 -1.739 1.708", "H 1.561 -1.822 0.007", "H 2.569 -0.990 1.221", "H -2.290 -2.606 0.285", "H -1.220 -1.874 -2.798", "H -2.757 0.979 -2.088"], "the reactants' complex": ["C 2.039 -1.810 1.142", "Si 1.633 -0.124 1.814", "C 2.762 1.183 1.114", "C 1.632 -0.103 3.675", "O 0.058 0.235 1.313", "Si -0.804 1.532 0.826", "O -0.317 1.822 -0.719", "O -0.560 2.825 1.798", "O -2.401 1.266 0.916", "O 0.292 -1.558 -4.098", "P -0.292 -1.098 -2.704", "O 0.750 -0.074 -2.133", "O -0.254 -2.384 -1.822", "O -1.650 -0.518 -2.901", "O -3.333 -0.649 -0.732", "O -1.327 -2.116 0.470", "O -2.075 2.193 -2.635", "H 1.344 -2.575 1.525", "H 3.060 -2.097 1.444", "H 1.992 -1.819 0.042", "H 2.720 1.196 0.013", "H 2.493 2.187 1.482", "H 3.804 0.985 1.414", "H 1.342 0.890 4.056", "H 0.925 -0.846 4.077", "H 2.636 -0.339 4.067", "H -0.988 2.133 -1.397", "H 0.335 3.184 1.887", "H -2.809 0.591 0.314", "H 0.372 0.668 -1.552", "H 1.170 -1.979 -4.079", "H -0.658 -2.295 -0.870", "H -4.272 -0.747 -0.950", "H -2.843 -0.603 -1.588", "H -0.859 -1.358 0.882", "H -2.192 -1.741 0.188", "H -1.760 2.697 -3.401", "H -1.964 1.244 -2.880"], "saddle 1": ["C 2.617 -0.150 1.560", "Si 1.334 -1.361 0.960", "C 1.104 -2.731 2.209", "C 1.772 -2.064 -0.712", "O -0.094 -0.518 0.824", "Si -1.648 -0.626 0.375", "O -2.659 0.264 1.363", "O -2.090 -2.198 0.824", "O -2.008 -0.834 -1.241", "O 0.449 2.771 0.817", "P -0.123 2.259 -0.535", "O 1.068 1.511 -1.241", "O -0.405 3.563 -1.370", "O -1.350 1.416 -0.413", "O -0.227 0.143 -3.079", "O -1.093 2.101 2.747", "O -0.937 2.753 -3.809", "H 2.785 0.651 0.825", "H 2.301 0.314 2.508", "H 3.578 -0.662 1.736", "H 2.056 -3.262 2.381", "H 0.762 -2.327 3.177", "H 0.361 -3.469 1.865", "H 2.697 -2.661 -0.653", "H 0.968 -2.721 -1.083", "H 1.927 -1.262 -1.450", "H -3.232 -0.289 1.916", "H -1.842 -2.475 1.717", "H -2.305 -1.736 -1.438", "H -0.127 2.510 1.633", "H 0.736 0.924 -1.989", "H -0.649 3.348 -2.332", "H -0.899 -0.285 -2.489", "H 0.155 -0.563 -3.621", "H -0.636 1.606 3.445", "H -1.709 1.452 2.327", "H -0.761 1.789 -3.706", "H -1.875 2.818 -4.048"], "intermediate 1": ["C -2.142 1.335 0.853", "Si -1.148 0.217 1.973", "C -2.205 -0.341 3.411", "C 0.375 1.081 2.625", "O -0.732 -1.176 1.168", "Si 0.018 -1.739 -0.181", "O 1.671 -2.084 -0.087", "O -0.477 -3.390 0.027", "O -0.734 -1.674 -1.689", "O 2.770 1.324 -0.367", "P 1.508 1.012 -1.201", "O 2.011 0.477 -2.589", "O 0.832 2.401 -1.403", "O 0.558 0.047 -0.550", "O -0.182 -0.201 -3.824", "O 3.426 -0.534 1.196", "O -1.166 2.245 -3.013", "H -1.535 1.717 0.020", "H -3.006 0.793 0.432", "H -2.530 2.198 1.420", "H -2.532 0.522 4.014", "H -3.106 -0.871 3.060", "H -1.645 -1.023 4.072", "H 0.083 1.902 3.301", "H 1.003 0.380 3.200", "H 0.988 1.505 1.818", "H 1.824 -3.032 0.044", "H -0.564 -3.656 0.952", "H -1.216 -2.493 -1.877", "H 4.327 -0.855 1.031", "H 1.254 0.190 -3.198", "H 0.010 2.389 -2.021", "H -0.461 -0.829 -3.100", "H -0.227 -0.687 -4.661", "H 2.819 -1.216 0.796", "H 3.095 0.580 0.294", "H -0.969 1.369 -3.423", "H -1.994 2.118 -2.523"], "saddle 2": ["C 2.826 -0.378 1.481", "Si 1.414 -1.458 0.920", "C 1.099 -2.815 2.165", "C 1.743 -2.179 -0.771", "O 0.077 -0.481 0.827", "Si -1.467 -0.379 0.295", "O -2.487 0.447 1.470", "O -2.051 -1.912 0.834", "O -1.886 -0.774 -1.289", "O 0.382 2.862 0.884", "P -0.071 2.313 -0.429", "O 1.142 1.643 -1.192", "O -0.589 3.496 -1.336", "O -1.224 1.301 -0.352", "O -0.055 0.176 -3.066", "O -1.556 2.381 2.590", "O -1.101 2.630 -3.759", "H 3.016 0.432 0.759", "H 2.605 0.080 2.459", "H 3.752 -0.969 1.585", "H 2.003 -3.430 2.305", "H 0.822 -2.391 3.145", "H 0.283 -3.479 1.837", "H 2.610 -2.860 -0.744", "H 0.872 -2.753 -1.129", "H 1.954 -1.385 -1.504", "H -2.953 -0.140 2.087", "H -1.775 -2.166 1.726", "H -2.174 -1.695 -1.375", "H -0.757 2.636 2.026", "H 0.841 1.052 -1.944", "H -0.831 3.217 -2.280", "H -0.737 -0.279 -2.507", "H 0.376 -0.510 -3.597", "H -1.211 2.113 3.458", "H -2.064 1.396 2.036", "H -0.781 1.701 -3.664", "H -2.049 2.557 -3.951"], "intermediate 2": ["C 2.055 1.648 -1.146", "Si 1.342 -0.056 -1.399", "C 0.936 -0.338 -3.199", "C 2.509 -1.363 -0.761", "O -0.060 -0.195 -0.520", "Si -1.635 0.192 -0.437", "O -2.408 -0.281 0.961", "O -1.996 -1.596 -1.118", "O -2.503 0.690 -1.756", "O -1.368 4.075 1.142", "P -1.150 2.537 1.471", "O 0.364 2.460 1.877", "O -2.065 1.989 2.514", "O -1.361 1.883 0.090", "O -0.657 -3.437 0.159", "O -0.602 -1.809 2.385", "O 1.252 0.193 2.717", "H 1.339 2.428 -1.450", "H 2.972 1.773 -1.746", "H 2.314 1.817 -0.089", "H 1.847 -0.281 -3.818", "H 0.482 -1.331 -3.351", "H 0.227 0.421 -3.568", "H 3.478 -1.305 -1.285", "H 2.099 -2.374 -0.918", "H 2.699 -1.234 0.317", "H -1.351 -1.308 1.982", "H -1.484 -2.337 -0.651", "H -2.640 1.648 -1.793", "H -1.268 4.671 1.904", "H -2.928 -1.865 -1.150", "H -2.520 0.438 1.624", "H 0.227 -3.540 -0.227", "H -0.514 -2.978 1.021", "H 0.601 -0.546 2.608", "H -0.943 -2.172 3.217", "H 0.694 1.549 2.209", "H 2.018 -0.064 2.181"], "saddle 3": ["C -1.430 0.815 -3.016", "Si 0.246 1.422 -2.496", "C 0.279 3.227 -2.063", "C 1.551 0.973 -3.742", "O 0.711 0.557 -1.078", "Si 0.359 0.768 0.687", "O 0.083 0.885 2.560", "O -1.177 1.267 0.358", "O 1.574 1.858 0.919", "O 1.372 -1.779 -1.196", "P 0.713 -2.178 0.120", "O 1.385 -3.233 0.934", "O -0.789 -2.536 -0.225", "O 0.620 -0.847 0.995", "O -0.921 -1.194 3.684", "O 1.034 -3.008 3.624", "O -2.466 -2.422 1.769", "H -1.423 -0.281 -3.135", "H -2.204 1.079 -2.280", "H -1.708 1.260 -3.986", "H 0.051 3.823 -2.963", "H -0.465 3.477 -1.291", "H 1.275 3.529 -1.700", "H 1.569 -0.114 -3.923", "H 2.551 1.284 -3.399", "H 1.345 1.473 -4.703", "H -0.361 0.105 3.049", "H -1.736 1.504 1.110", "H 2.068 2.111 0.126", "H -0.175 -1.862 3.741", "H 1.080 -0.472 -1.270", "H -1.436 -2.520 0.557", "H -1.274 -1.097 4.582", "H 1.869 -2.690 3.999", "H -0.172 1.727 2.970", "H 1.208 -3.111 2.653", "H -3.211 -1.848 1.530", "H -1.994 -1.947 2.497"], "intermediate 3": ["C 1.683 1.401 -3.278", "Si -0.081 1.388 -2.698", "C -1.188 0.491 -3.892", "C -0.725 3.073 -2.262", "O -0.173 0.440 -1.256", "Si 0.133 0.788 0.532", "O 0.484 1.063 2.336", "O -1.381 1.402 0.765", "O 1.396 1.755 0.100", "O -0.313 -2.042 -1.239", "P -0.114 -2.221 0.253", "O 0.817 -3.288 0.728", "O -1.571 -2.386 0.871", "O 0.407 -0.824 0.823", "O 0.547 -0.844 3.934", "O 2.299 -2.654 2.919", "O -1.739 -2.378 3.544", "H 2.341 1.924 -2.567", "H 2.057 0.371 -3.406", "H 1.752 1.911 -4.253", "H -0.832 -0.536 -4.070", "H -2.221 0.440 -3.513", "H -1.202 1.017 -4.861", "H -1.752 3.014 -1.865", "H -0.748 3.701 -3.168", "H -0.090 3.573 -1.516", "H 0.079 1.834 2.764", "H -1.953 1.442 -0.015", "H 1.877 2.170 0.830", "H -0.293 -1.354 3.870", "H -0.270 -0.600 -1.405", "H -1.615 -2.435 1.867", "H 1.241 -1.473 3.599", "H 3.130 -2.263 2.611", "H 0.484 0.242 3.017", "H 1.809 -2.905 2.094", "H -2.580 -1.990 3.837", "H -1.699 -3.249 3.973"], "saddle 4": ["C 1.678 1.426 -3.282", "Si -0.083 1.390 -2.693", "C -1.185 0.497 -3.896", "C -0.742 3.066 -2.243", "O -0.163 0.430 -1.262", "Si 0.143 0.772 0.564", "O 0.478 1.020 2.327", "O -1.394 1.349 0.759", "O 1.383 1.759 0.100", "O -0.291 -2.080 -1.249", "P -0.094 -2.240 0.242", "O 0.826 -3.313 0.734", "O -1.554 -2.387 0.863", "O 0.442 -0.847 0.803", "O 0.552 -0.825 3.890", "O 2.246 -2.650 2.944", "O -1.727 -2.303 3.547", "H 2.335 1.946 -2.568", "H 2.061 0.402 -3.425", "H 1.738 1.949 -4.251", "H -0.822 -0.527 -4.084", "H -2.218 0.435 -3.518", "H -1.203 1.032 -4.860", "H -1.768 2.995 -1.846", "H -0.771 3.700 -3.145", "H -0.110 3.566 -1.494", "H 0.119 1.816 2.748", "H -1.945 1.375 -0.036", "H 1.866 2.179 0.826", "H -0.302 -1.324 3.838", "H -0.254 -0.594 -1.418", "H -1.599 -2.409 1.858", "H 1.243 -1.474 3.559", "H 3.098 -2.289 2.656", "H 0.494 0.137 3.073", "H 1.779 -2.918 2.109", "H -2.562 -1.896 3.831", "H -1.696 -3.163 3.998"], "intermediate 4": ["C 3.522 -1.625 0.495", "Si 1.894 -1.051 1.183", "C 1.880 0.762 1.597", "C 1.412 -2.063 2.671", "O 0.669 -1.378 0.016", "Si 0.054 -0.281 -1.507", "O -0.511 0.712 -2.798", "O 1.663 0.081 -1.652", "O -0.617 -1.663 -2.125", "O -3.298 0.755 -0.448", "P -2.058 0.750 0.526", "O -1.936 2.165 1.191", "O -0.794 0.626 -0.373", "O -2.219 -0.302 1.558", "O -1.850 4.054 -0.583", "O -1.355 -2.764 0.902", "O -2.638 2.246 -2.494", "H 3.833 -1.030 -0.376", "H 3.465 -2.684 0.193", "H 4.302 -1.536 1.270", "H 0.897 1.068 1.986", "H 2.632 0.957 2.381", "H 2.122 1.387 0.726", "H 0.443 -1.738 3.083", "H 1.344 -3.136 2.430", "H 2.174 -1.940 3.459", "H -0.356 0.357 -3.685", "H 1.844 0.765 -2.312", "H -0.392 -2.505 -1.704", "H -3.180 1.336 -1.267", "H -1.865 2.942 0.532", "H -1.796 -1.944 1.239", "H -0.950 4.367 -0.764", "H -2.115 3.539 -1.383", "H -0.065 -1.980 0.371", "H -1.140 -3.286 1.690", "H -1.841 1.691 -2.736", "H -3.175 2.347 -3.295"], "saddle 5": ["C 1.506 0.458 1.990", "Si 1.723 -1.267 1.319", "C 1.127 -2.523 2.565", "C 3.493 -1.599 0.843", "O 0.758 -1.478 -0.063", "Si 0.261 0.043 -1.639", "O -0.154 1.200 -2.800", "O 1.857 0.358 -1.410", "O -0.212 -1.294 -2.462", "O -3.195 0.800 -0.858", "P -2.111 0.635 0.270", "O -2.103 1.923 1.160", "O -0.723 0.645 -0.447", "O -2.390 -0.569 1.086", "O -1.841 4.092 -0.216", "O -1.440 -2.956 0.265", "O -2.371 2.664 -2.501", "H 1.808 1.222 1.260", "H 2.128 0.580 2.893", "H 0.458 0.643 2.272", "H 1.193 -3.549 2.168", "H 1.745 -2.472 3.477", "H 0.081 -2.333 2.855", "H 3.601 -2.609 0.415", "H 3.857 -0.870 0.103", "H 4.142 -1.536 1.733", "H 0.159 1.034 -3.701", "H 2.175 1.144 -1.881", "H 0.041 -2.155 -2.100", "H -3.003 1.530 -1.530", "H -1.965 2.803 0.656", "H -1.911 -2.158 0.613", "H -0.931 4.428 -0.231", "H -2.004 3.736 -1.122", "H -0.019 -2.089 0.078", "H -1.375 -3.564 1.017", "H -1.537 2.184 -2.754", "H -2.827 2.900 -3.322"], "the products' complex": ["C 3.102 0.408 -1.257", "Si 1.628 -0.429 -2.025", "C 0.351 0.781 -2.643", "C 2.145 -1.585 -3.394", "O 0.948 -1.349 -0.780", "Si -0.847 1.846 1.645", "O -2.131 2.268 0.756", "O -0.836 2.638 3.054", "O 0.495 2.157 0.768", "O -0.090 -1.123 3.932", "P -0.231 -1.075 2.458", "O -1.121 -2.250 1.924", "O -0.963 0.217 1.941", "O 1.163 -1.117 1.749", "O -0.941 1.132 5.243", "O -2.851 0.493 -1.172", "O -1.696 -1.928 -0.608", "H 2.800 1.087 -0.444", "H 3.645 0.999 -2.013", "H 3.803 -0.336 -0.843", "H -0.510 0.249 -3.081", "H -0.016 1.426 -1.830", "H 0.782 1.426 -3.427", "H 2.608 -1.022 -4.222", "H 1.277 -2.131 -3.800", "H 2.878 -2.326 -3.033", "H -2.405 1.669 0.016", "H -0.923 2.117 3.904", "H 1.366 1.996 1.159", "H 1.132 -1.186 0.723", "H -1.396 -2.173 0.953", "H -2.526 0.766 -2.046", "H -0.661 0.265 4.860", "H -1.841 0.986 5.574", "H 0.002 -1.622 -0.862", "H -3.818 0.455 -1.262", "H -2.178 -1.089 -0.818", "H -2.143 -2.637 -1.096"], "saddle 6": ["C 0.991 1.344 -3.772", "Si -0.193 1.605 -2.356", "C -1.877 0.936 -2.789", "C -0.254 3.398 -1.855", "O 0.453 0.704 -1.073", "Si 0.288 0.811 0.758", "O 0.185 0.780 2.527", "O -1.326 1.178 0.551", "O 1.457 1.998 0.830", "O 1.116 -1.574 -1.467", "P 0.801 -2.084 -0.051", "O 1.743 -3.089 0.519", "O -0.692 -2.622 -0.117", "O 0.748 -0.814 0.873", "O -0.019 -1.371 3.739", "O -1.848 -2.714 2.320", "O 2.056 -2.793 3.200", "H 0.649 1.891 -4.667", "H 2.001 1.706 -3.516", "H 1.067 0.277 -4.037", "H -1.824 -0.147 -2.989", "H -2.600 1.100 -1.975", "H -2.261 1.429 -3.697", "H 0.748 3.772 -1.590", "H -0.923 3.560 -0.997", "H -0.627 4.003 -2.699", "H 0.116 1.623 2.995", "H -1.802 1.295 1.385", "H 1.805 2.277 -0.028", "H -0.749 -1.868 3.266", "H 0.823 -0.409 -1.404", "H -1.129 -2.731 0.773", "H 0.839 -1.907 3.555", "H -2.026 -3.604 2.668", "H 0.072 -0.426 3.251", "H -2.714 -2.274 2.291", "H 2.893 -2.333 3.364", "H 2.012 -2.924 2.216"]}, "run_times": ["search by a learned potential (OrbMol-v2) plus a model of solvation (38 atoms): 1,389 s on 32 vCPUs (AMD EPYC).", "convergence of saddles, with the descents to their ends, by B3LYP-D4 in C-PCM water, in PySCF, 8 runs (38 atoms): 888 to 2,095 s each on 16 vCPUs (AMD EPYC, Intel Xeon).", "relaxation of the lowest candidates by B3LYP-D4 in C-PCM water, in PySCF, 7 runs (38 atoms): 129 to 1,263 s each on 16 vCPUs (AMD EPYC, Intel Xeon).", "vibrations by B3LYP-D4 in C-PCM water, in PySCF, 24 runs (38 atoms): 786 to 1,261 s each on 32 vCPUs (AMD EPYC, Intel Xeon).", "def2-TZVPD single points in PySCF, in four functionals in SMD water, and in ωB97M-V also in C-PCM and a vacuum, 14 runs (38 atoms): 764 to 1,195 s each on 16 vCPUs (AMD EPYC, Intel Xeon).", "search by a learned potential (OrbMol-v2) plus a model of solvation, 4 runs (14 to 21 atoms): 20 to 428 s each on 16 vCPUs (AMD EPYC, Intel Xeon).", "relaxation of the lowest candidates by B3LYP-D4 in C-PCM water, in PySCF, 2 runs (14 to 21 atoms): 173 to 327 s each on 8 vCPUs (AMD EPYC, Intel Xeon).", "vibrations by B3LYP-D4 in C-PCM water, in PySCF, 3 runs (14 to 21 atoms): 196 to 338 s each on 16 vCPUs (AMD EPYC).", "relaxation of the lowest candidates by B3LYP-D4 in C-PCM water, in PySCF, 3 runs (8 to 17 atoms): 24 to 276 s each on 4 vCPUs (AMD EPYC).", "search by a learned potential (OrbMol-v2) plus a model of solvation (8 atoms): 161 s on 4 vCPUs (AMD EPYC).", "vibrations by B3LYP-D4 in C-PCM water, in PySCF, 2 runs (8 to 15 atoms): 79 to 264 s each on 4 vCPUs (AMD EPYC).", "def2-TZVPD single points in PySCF, in four functionals in SMD water, and in ωB97M-V also in C-PCM and a vacuum, 5 runs (8 to 21 atoms): 169 to 441 s each on 4 vCPUs (AMD EPYC)."]}